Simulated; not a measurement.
{"formula": "CaMgAl", "space_group": "Amm2", "property": "optical response and colour of a metal", "method": {"name": "r²SCAN", "program": "dft", "known_error": "In our tests on 21 metals, its reflectance near 633 nm missed the measured one by 4 percentage points in the median, but by 19 to 28 in copper, TiN and AuAl₂, and in an earlier test by 38 in VN."}, "notes": ["The spectrum is that of independent particles, without local fields or spin–orbit coupling. The free electrons' damping isn't calculated, but taken as 0.1 eV. The transitions between bands are smeared by 0.1 eV, and their lifetimes, which would smooth peaks and dips, are left out.", "A reflectance is a flat surface's at normal incidence, and the colour is that of its mirror reflection in daylight. They and ε are means over polarisations. The film is free-standing and has that mean ε, and the sunlight is AM1.5G. The sphere is far smaller than the wavelength, and a value for a range is a mean over photon energy.", "The lowest plasmon is taken as the first energy at which ε₁ rises through zero with an ε₂ under 2, or under 5 if that zero is sharp. The strongest peak of energy loss can lie far higher. Over 8 eV ε₁ often grazes zero, so the plasmon can be many eV wide, and another zero could have counted. Its energy hasn't been tested against measurement."], "values": {"unscreened_plasma_energy_of_free_electrons_eV": 3.61, "least_unscreened_plasma_energy_over_polarisations_eV": 2.71, "polarisation_of_plasmon_and_onset": "along c", "lowest_plasmon_eV": 11.58, "interband_onset_eV": null, "reflectance_percent": {"450 nm": 62, "550 nm": 63, "633 nm": 71, "650 nm": 72}, "permittivity_at_633_nm": {"ε1": -13, "ε2": 13}, "interband_ε2": {"0.5 eV": 97, "0.75 eV": 70, "1 eV": 48, "1.25 eV": 34, "1.5 eV": 24, "2 eV": 12, "3 eV": 8.4, "5 eV": 3.5}, "plasmonic_quality_−ε1/ε2_at_633_nm": 0.99, "colour_CIELAB": {"L*": 84, "a*": 4, "b*": 2, "C*": 4}, "sunlight_absorbed_by_an_opaque_piece_percent": 29, "daylight_through_a_10_nm_film_percent": 31, "width_of_hyperbolic_range_eV": 0.0, "absorption_of_a_small_sphere_in_water_um2_per_um3": {"400 to 700 nm": 20, "700 to 1350 nm": 3.5}, "mean_interband_ε2_from_800_to_2500_nm": 52}, "structure": {"cell": {"a": 9.568, "b": 5.933, "c": 10.277}, "sites": [["Ca", "4c", 0.1944, 0, 0], ["Ca", "4c", 0.3237, 0, 0.3353], ["Mg", "4c", 0.2613, 0, 0.6633], ["Mg", "4d", 0, 0.2464, 0.2514], ["Al", "2a", 0, 0, 0.4962], ["Al", "2b", 0.5, 0, 0.8401], ["Al", "4e", 0.5, 0.2396, 0.0803]], "relaxed_in": "r²SCAN", "starting_structure": "a calculated one from the Alexandria database"}, "ground_state": {"method": "r²SCAN", "program": "dft", "energy_above_hull_meV_per_atom": 26, "magnetic_order": "none"}, "notes_on_the_results": {"notes": ["The free electrons' plasma energy is 3.61 eV (2.7 along a, 3.8 along b and 4.2 along c). The plasmon is given for light polarised along c, where the crystal conducts best. With the transitions between bands, the lowest plasmon lies at 11.58 eV, where that polarisation's ε₁ rises through zero and ε₂, with the free electrons' part, is 0.12.", "For light polarised along c, the ε₂ of the transitions between bands is already over 1 at 0.3 eV, the lowest energy that is looked at, so no onset is given. A clear window, in which it stays under 1 just above the plasmon, is looked for only where the plasmon lies under 5 eV.", "At 633 nm, depending on the polarisation, it reflects 73% along a, 67% along b and 73% along c, a contrast of 6 points.", "The absorption of a small sphere of it in water has no strong, clear peak between 0.5 and 5 eV, but rises to 155 μm² per μm³ by 5 eV. The sphere's plasmon needs ε₁ near −3.5 and a small ε₂.", "From 0.57 eV to 1.00 eV, ε₁ is negative for one polarisation and positive for another. But to count as hyperbolic it has to be larger in size than ε₂ in both, and no such range is 0.05 eV wide. Within that stretch it comes nearest at 0.70 eV, where ε is 7.2 + 57i along a, −40 + 95i along b and −61 + 90i along c."]}, "run_times": {"this_property": ["r²SCAN single point with independent-particle optics (12 atoms, 240 k-points, 120-point k-mesh for the optics, 150 bands, k·p interpolation between the k-points): 2.4 min on 4 vCPUs (AMD EPYC)."]}}